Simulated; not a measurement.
{"what": "Modifying a surface, as before an etch: OH replaced by Cl, on hydroxylated wurtzite ZnO(0001), with 5.6 bridging OH per nm²", "coverage": "1 exchange in the cell, which is 0.9 per nm², or 1/12 for each (1×1) cell of the unreconstructed face", "series": "The coverage changes, through 1, 2, 4 and 6 in the cell.", "method": "Plane-wave PAW DFT in our DFT code, with a smooth cutoff centred on 570 eV, a Γ-centred 2×2 mesh, a dipole correction, and Gaussian smearing of 0.02 eV, extrapolated to zero. Slabs and gases were relaxed in r²SCAN+rVV10. RPBE, rev-vdW-DF2 and HSE06 are single points on the r²SCAN+rVV10 structures and lattice, and of those only rev-vdW-DF2 has dispersion. The cell keeps the untreated lattice, so a modified layer can be strained. Energies have no zero-point, thermal or spin–orbit terms, and none is a barrier. Each slab's energy had a search for lower electronic states, spin-polarised ones included (a lighter one in HSE06). Each gas is the lowest of a few shapes, in each functional's own lowest spin, which needn't be the measured ground state.", "starting_surface": "Zn₄₈H₁₂O₅₄, over 108.1 Å². The slab was cut from the bulk crystal, with 4 bilayers, of which the lowest 2 are held. It has one OH for every two top Zn, at places that were sought with the learned potential PET-MAD and ranked in r²SCAN+rVV10. Its back has H on half of the O, which fills its bands. The slab is undoped, so the field of the crystal's spontaneous polarisation isn't screened by carriers.", "search": "Basin hopping with short anneals, on the learned potentials PET-MAD-XS and PET-MAD-S (1.6), which have no spin, tried 6,414 structures, with the added atoms on the surface, in its bonds and beneath it. The lowest structures with other added elements were also tried here, first on a learned potential. The surface's own atoms could move, but none was added or lost beyond the exchange, which fixes only the net composition. A structure didn't count if a molecule had come off (but for a hydride that hydrogen bonds hold), if two like added atoms had bonded, if one lay among the held atoms, or if it stood over 6 Å above the starting top. DFT calculated 16 of them and relaxed 16, with PET-MAD-S choosing the optimiser's steps. The lowest in this cell needn't be the real surface's form, nor one that it can reach.", "known_errors": "This surface's values haven't been checked against measurements. On elemental metals, r²SCAN+rVV10 overbound 14 measured adatoms by a mean 12% of their bonds (0.41 eV), and RPBE erred by 5%. Against nine measured enthalpies of reactions among main-group gases, the bare electronic energies were off by a mean 2% (0.16 eV) in r²SCAN+rVV10, 8% in RPBE, 5% in rev-vdW-DF2 and 2% in HSE06. Against four of tungsten's fluorides, which also lack spin–orbit coupling, r²SCAN+rVV10 overbound by a mean 7% (0.9 eV). Removal energies haven't been checked against measurements, and aren't etch rates. They can jump by several eV between coverages, with how well the hole heals. Of about 1,600 whose remaining atoms another calculation also reached, a fifth were over 10% lower with the rest in its lowest known form. RPBE's removal energies can be far below the others'. In one test each on Si, TiN and HfO₂, relaxing the slabs in RPBE at its own volume raised them by 1, 5 and 19% (up to 0.65 eV), which closed under a fifth of that difference. A second search, twice as hard and from another seed, ended over 0.05 eV a cell above or below the first in 3 of 78 plain overlayers, and in 33 of 76 rebuilt layers. Those 33 differed by a median 3% of the mean reaction energy (0.04 eV), and four by over 10%. On the same structures and one k-point, VASP differed from our DFT code by a mean 0.7% in both 173 reaction energies (0.01 eV) and 100 removal energies (0.03 eV). Lower structures can still have been missed. A rebuilt layer's shift of levels depends on the structure that its search ended in, which all the methods share. In 76 such layers a second search moved it by a mean 22% (0.24 eV) in r²SCAN+rVV10, and by up to 2 eV, with a change of sign. It moved 78 plain overlayers' shifts by a mean 4%, and seven of those by 0.05 to 0.5 eV.", "lowest_structure_in_r²SCAN+rVV10": "Back bonds broken in the cell, besides those of the atoms that were exchanged: 2 (2 of them to the starting surface's bridging OH, NHₓ or F). Added atoms that lie beneath a neighbour: 0. New bonds among the surface's own atoms: 2 Zn–O. A structure with no broken back bond, and no added atom beneath a neighbour, is within 0.01 eV for each added atom, which is too near to rank.", "reaction_energies_eV (negative is downhill)": [{"reaction": "OH(surface) + HCl(g) → Cl(surface) + H₂O(g)", "mean_from_the_starting_surface": {"r²SCAN+rVV10": -1.19, "RPBE": -1.13, "rev-vdW-DF2": -1.12, "HSE06": -1.23}, "methods_on_its_sign": "they agree"}, {"reaction": "OH(surface) + 1/2 Cl₂(g) → Cl(surface) + 1/2 O₂(g) + 1/2 H₂(g)", "mean_from_the_starting_surface": {"r²SCAN+rVV10": 0.33, "RPBE": 0.33, "rev-vdW-DF2": 0.44, "HSE06": 0.41}, "methods_on_its_sign": "they agree"}], "the_modified_layer": {"about": "All in r²SCAN+rVV10, as means over each group. For the surface's own atoms, two numbers are the values before and after the modification. Bonds are judged by distance. A back bond joins two of the starting surface's atoms, other than H and terminal groups, and counts as broken once it's 25% longer or another atom has gone into it. ICOHP (more negative for a stronger covalent bond, and not a bond energy) and the bond order ICOBI come from our DFT code's own, still provisional projection, and compare only between bonds of the same elements. Bader's charges are left out where their basins are in doubt. Löwdin's depend on the projection, and show only trends.", "added_atoms": [{"atoms": "1 Cl, bonded to 2 Zn", "height_over_those_Å": 1.93, "Bader_charge_e": -0.7, "Löwdin_charge_e": -0.67, "Cl–Zn": {"length_Å": 2.493, "ICOHP_eV": -1.2, "ICOBI": 0.2}}], "lowest_and_highest_added_atom_over_the_starting_top_Å": [-0.36, -0.36], "mean_distance_to_the_nearest_like_added_atom_Å": {"Cl": 11.17}, "the_surface's_atoms": [{"atoms": "2 Zn, bonded to 1 Cl of the added atoms", "rise_Å": -0.07, "Bader_charge_e": [1.31, 1.26], "change_of_Löwdin_charge_e": -0.02, "back_bonds_an_atom": {"before": 4.5, "kept": 3.0, "broken": 0.5, "lost_in_the_exchange": 1.0}, "kept_back_bonds": {"to": "O", "length_Å": [1.986, 1.959], "ICOHP_eV": [-1.95, -2.08], "ICOBI": [0.254, 0.276]}}], "broken_back_bonds_in_the_cell": 2}, "levels_eV": {"about": "The edges are the highest filled and lowest empty levels on the mesh, from the vacuum over the top face. The whole slab's are often states of its untreated back, so the upper half's take only levels with a third or more of their weight above about the starting slab's middle, and can jump by 1 eV or more as a level crosses that share. They are a thin slab's, which may be surface states, and aren't the bulk's ionisation energy or electron affinity.", "edges": {"r²SCAN+rVV10": {"before": {"whole_slab": [-4.23, -2.66], "upper_half": [-4.23, -2.66]}, "after": {"whole_slab": [-4.97, -3.36], "upper_half": [-4.97, -3.36]}}, "HSE06": {"before": {"whole_slab": [-5.0, -2.15], "upper_half": [-5.0, -2.15]}, "after": {"whole_slab": [-5.77, -2.88], "upper_half": [-5.77, -2.88]}}}, "rise_of_the_vacuum_level_over_the_held_atoms'_potential": {"r²SCAN+rVV10": 0.74, "RPBE": 0.71, "rev-vdW-DF2": 0.7, "HSE06": 0.79}}, "other_structures": {"others_that_r²SCAN+rVV10_relaxed_to_within_0.01_to_0.2_eV_a_cell": 10, "some_with_other_sites_or_bonds (which needn't be the next lowest)": [{"r²SCAN+rVV10_energy_above_this_one_eV_a_cell": 0.0, "added_atoms": "1 Cl bonded to 1 Zn. Broken bonds of the surface's own: 0."}]}, "structure": {"about": "Relaxed in r²SCAN+rVV10, in Cartesian Å, and without its 78 deepest atoms.", "cell": [[11.174, 0.0, 0.0], [-5.587, 9.677, 0.0], [0.0, 0.0, 31.0]], "added": ["Cl 5.17 6.88 13.29"], "others": ["H -0.41 9.56 13.68", "H -0.02 3.01 13.67", "H 8.52 1.32 13.65", "H -0.42 6.40 13.65", "H 5.27 3.58 13.61", "O -0.29 9.60 12.73", "O -0.03 3.09 12.71", "O 8.38 1.43 12.71", "O -0.31 6.38 12.70", "O 5.39 3.33 12.69", "Zn 6.42 1.53 11.71", "Zn 0.69 4.79 11.59", "Zn 0.61 7.99 11.55", "Zn 9.28 3.00 11.52", "Zn 6.37 4.68 11.42", "Zn 6.35 7.99 11.40", "Zn 0.84 1.73 11.38", "Zn -1.82 9.67 11.36", "Zn 3.67 6.53 11.33", "Zn -1.87 6.32 11.33", "Zn 3.83 3.27 11.32", "Zn 9.08 0.08 11.31", "O -3.80 9.66 11.06", "O 7.37 6.36 10.95", "O 1.78 6.41 10.95", "O 1.93 3.29 10.87", "O 7.41 3.14 10.83", "O 1.65 9.52 10.79", "O 4.52 8.19 10.72", "O -1.09 4.66 10.71", "O 4.60 1.61 10.69", "O 4.57 4.96 10.65", "O 10.24 1.50 10.63", "O -1.17 7.99 10.63"]}, "run_times": ["r²SCAN+rVV10 relaxation of the starting surface in our DFT code, with other functionals' single points (114 atoms): 723 s on 16 vCPUs (AMD EPYC).", "r²SCAN+rVV10 relaxations of a gas in our DFT code, with other functionals' single points, 5 runs (2 to 3 atoms): 29 to 800 s each on 8 vCPUs (AMD EPYC).", "r²SCAN+rVV10 relaxations with the treatment undone, in our DFT code (114 atoms): 227 s on 16 vCPUs (AMD EPYC).", "HSE06 single points in our DFT code, from r²SCAN+rVV10's states, 2 runs (113 to 114 atoms): 37 to 49 s each on one H200.", "basin hopping on the learned potentials PET-MAD-XS and PET-MAD-S (1.6), 2 runs (113 atoms): 1,893 to 2,102 s each on 16 vCPUs (AMD EPYC).", "r²SCAN+rVV10 relaxations of a coverage's candidates in our DFT code, with other functionals' single points (113 atoms): 2,356 s on 16 vCPUs (AMD EPYC).", "relaxations with a learned potential, and not DFT (113 atoms): 2 s on one shared H100.", "a look for atoms to remove, on the learned potential PET-MAD-S (1.6): 2 s on 16 vCPUs (AMD EPYC)."]}